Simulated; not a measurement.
{"formula": "LaCoN3", "space_group": "P-1", "property": "electric field gradients and quadrupole couplings", "method": {"name": "r²SCAN", "program": "dft", "known_error": "In our tests on 74 crystals, none a known magnet or with a U, 83 quadrupole couplings lay typically 10% from the measured ones, but small ones can be far off, and in four salts with nearly degenerate d orbitals Fe's Mössbauer splittings were mostly 1.6 to 3 times too large."}, "notes": ["The gradients are for atoms at rest. Vzz is the tensor's principal value of largest size. A coupling is the size of eQVzz/h, for the isotope's tabulated quadrupole moment Q (Stone, IAEA, INDC(NDS)-0833, 2021). A site's number counts its element's sites in the structure's order.", "The gradients are those of the magnetic state, whose order, uneven filling of the orbitals or slight distortion can give a site a gradient or an asymmetry that the structure's symmetry forbids. Where it makes a site's atoms differ, the largest is given. An NQR line leaves out the hyperfine field of that order, which would split it.", "The remaining notes are on the crystal's structure and ground state.", "r²SCAN can choose the wrong magnetic order, or give one to a crystal that really has none.", "r²SCAN puts the magnetic metals Cr, Fe and Co too low in energy beside many of their compounds, so this crystal's energy above the hull may be too high."], "caution": "The crystal's structure or ground state is in some doubt; see the notes after the results.", "structure": {"cell": {"a": 4.215, "b": 5.41, "c": 7.011, "alpha": 85.77, "beta": 89.04, "gamma": 75.26}, "sites": [["La", "2i", 0.2048, 0.0866, 0.208], ["Co", "2i", 0.3887, 0.4502, 0.8678], ["N", "2i", 0.1789, 0.2005, 0.5727], ["N", "2i", 0.2523, 0.3267, 0.6866], ["N", "2i", 0.3356, 0.7741, 0.9533]], "relaxed_in": "r²SCAN", "starting_structure": "a calculated one from the Alexandria database"}, "values": {"sites": {"La": {"Vzz_1e21_V_per_m2": 11.3, "asymmetry": 0.42, "isotope": "139La", "quadrupole_coupling_size_MHz": 56.3, "highest_NQR_line_MHz": 11.8}, "Co": {"Vzz_1e21_V_per_m2": 3.75, "asymmetry": 0.68, "Vzz_axis": "at 13° to its shortest bond (to N)", "isotope": "59Co", "quadrupole_coupling_size_MHz": 38.0, "highest_NQR_line_MHz": 7.75}, "N1": {"Vzz_1e21_V_per_m2": 1.62, "asymmetry": 0.68, "isotope": "14N", "quadrupole_coupling_size_MHz": 0.803, "highest_NQR_line_MHz": 0.738}, "N2": {"Vzz_1e21_V_per_m2": -4.25, "asymmetry": 0.45, "isotope": "14N", "quadrupole_coupling_size_MHz": 2.1, "highest_NQR_line_MHz": 1.81}, "N3": {"Vzz_1e21_V_per_m2": 3.02, "asymmetry": 0.69, "isotope": "14N", "quadrupole_coupling_size_MHz": 1.49, "highest_NQR_line_MHz": 1.38}}}, "ground_state": {"method": "r²SCAN", "program": "dft", "energy_above_hull_meV_per_atom": 36, "magnetic_order": "antiferromagnetic"}, "notes_on_the_results": {"notes": ["By Löwdin's projections, Co's d orbitals hold 7.76 electrons, and dxy + dx²−y² − (dxz + dyz)/2 − dz² is +0.57, with z along the axis of Vzz. These counts move charge from anions to cations, so they compare only between sites with like neighbours, and to about 0.03 electron. A positive imbalance makes Vzz more positive, but uneven p orbitals, which aren't counted, often outweigh it.", "The remaining notes are on the crystal's structure and ground state.", "Where a spin is spread over several atoms, as here, the gap in r²SCAN was typically about half of HSE06's in our tests."]}, "run_times": {"this_property": ["r²SCAN single point with electric field gradients (20 atoms, 144 k-points, spin-polarised): 2.0 min on 16 vCPUs (AMD EPYC).", "r²SCAN single point (20 atoms, 144 k-points, spin-polarised): 2.2 min on 16 vCPUs (AMD EPYC).", "Together these used 67 vCPU-minutes."]}}